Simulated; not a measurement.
{"formula": "Ti5Mo2Rh", "space_group": "Pbam", "property": "orbital make-up of the electronic states", "method": {"name": "r²SCAN, with Löwdin's projections of the states", "program": "our DFT code", "known_error": "In our tests on 61 crystals, our DFT code and VASP agreed within 0.05 eV on a centre and 1 point on a share nine times in ten, but another choice of orbitals often changes a share by 10 to 60% of itself, and typically moves a centre by 0.1 eV, or by 0.3 for an early metal's d and 0.7 for a metal's p."}, "notes": ["Our DFT code projects the states on free atoms' orbitals, made orthogonal by Löwdin's method, and our own script averages over energy, so counts and shares are approximate.", "A shell's centre is the mean energy of the middle 80% of its filled states, over all its element's atoms, and its marks are the means around their 10% and 90% points. Its count includes its share of the bonds, so a formally empty shell has one too.", "Energies are from the Fermi level, and states are counted down to −12 eV, or −17 for Ti 3d and Mo 4d. A shell may have gaps between its marks, so its centre is a mean and needn't be a level. Weight in a distant band can pull a mark far out, and the centre too.", "Densities of states are of both spins, and are converged to about 5%, except beside narrow peaks and in dips. Those at the Fermi level are averaged over about 0.1 eV, so beside a steep edge they take in its tail.", "The rest of the states lies in shells that aren't named, such as most elements' outer s, or in no orbital, as between the atoms. Most metals' empty p shells aren't projected on, so their neighbours' counts and shares take in part of that weight.", "The remaining notes are on the crystal's structure and ground state.", "r²SCAN can give a metal moments that are too large, or that the real one lacks, and can choose the wrong order."], "values": {"filled_shells": {"Ti 3d": {"electrons_per_atom": 2.8, "centre_eV": -1.73, "lower_mark_eV": -3.7, "upper_mark_eV": -0.4}, "Mo 4d": {"electrons_per_atom": 5.6, "centre_eV": -1.84, "lower_mark_eV": -3.5, "upper_mark_eV": -0.7}, "Rh 4d": {"electrons_per_atom": 8.3, "centre_eV": -3.5, "lower_mark_eV": -4.1, "upper_mark_eV": -2.0}}, "states_at_the_fermi_level_per_eV_per_atom": 0.74, "mean_states_per_eV_per_atom_in_ranges_from_the_fermi_level": {"−1.5 to 0 eV": 1.11, "−0.3 to 0 eV": 0.73, "0 to 0.3 eV": 0.79, "0 to 1.5 eV": 1.1}, "shares_at_the_fermi_level_percent": {"Ti 3d": 70, "Mo 4d": 14, "Rh 4d": 3, "the rest": 13}, "states_at_the_fermi_level_per_eV_per_atom_of_its_element": {"Ti 3d": 0.83, "Mo 4d": 0.41, "Rh 4d": 0.17}}, "structure": {"cell": {"a": 5.347, "b": 10.569, "c": 4.493}, "sites": [["Ti", "2a", 0, 0, 0], ["Ti", "4g", 0.1315, 0.2614, 0], ["Ti", "4h", 0.167, 0.6111, 0.5], ["Mo", "4h", 0.1569, 0.8651, 0.5], ["Rh", "2c", 0, 0.5, 0]], "relaxed_in": "r²SCAN", "starting_structure": "a calculated one from the Alexandria database"}, "ground_state": {"method": "r²SCAN", "program": "our DFT code", "energy_above_hull_meV_per_atom": 33, "magnetic_order": "ferromagnetic"}, "notes_on_the_results": {"notes": ["Within 1.5 eV of the Fermi level the density of states, per eV and atom and averaged over about 0.1 eV, is highest (1.48) at the lower end of that range. Within 1.5 eV of the Fermi level it is lowest (0.72) at −0.20 eV."]}, "run_times": {"this_property": ["Our DFT code, r²SCAN single point with density of states (16 atoms, 224 k-points, 1,260-point k-mesh for the density of states, spin-polarised): 95 s on 16 vCPUs (AMD EPYC)."]}}